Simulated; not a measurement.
{"formula": "Bi4Te3", "space_group": "R-3m", "property": "Seebeck coefficient against doping and temperature", "of": {"carriers": "electrons"}, "method": {"name": "Boltzmann equation at a constant relaxation time, on r²SCAN's bands with spin–orbit coupling and without rVV10", "program": "The DFT code and BoltzTraP2 26.3.1", "known_error": "In our tests on six undoped semimetals at 300 K, it had the wrong sign in four, and missed the measured coefficients by 9 to 177 μV/K. In our tests on 18 doped crystals with gaps under 1 eV in r²SCAN, it missed 76 measured coefficients by 24 μV/K in the median, and nine in ten by under 100."}, "notes": ["BoltzTraP2 interpolated the bands from 585 k-points that symmetry leaves distinct, and misses further points near the edges by about 3 meV.", "Each mass is that of one parabolic band with as many electrons and the same conductivity or Seebeck coefficient. Those are of the electrons alone, and count the undoped crystal's own among them.", "The values without an axis are for grains of all orientations side by side.", "While one sign of carrier conducts, the coefficient depends on how the relaxation time changes with energy, and not on its length. The second set of values has scattering in proportion to the density of states, which in doped crystals missed measurements by more, nearly always falling short, and sometimes had the wrong sign. Among undoped semimetals it had the measured sign in CoSi, NbP, NbAs and TaAs, but on r²SCAN's bands not in Fe₂VAl.", "Doping only moves the Fermi level in the static crystal's bands, which is crude at 10²¹ per cm³. Phonon drag and polarons are left out, and whether the crystal can be so doped or so heated isn't calculated."], "caution": "Some of these results are doubtful; see the notes after them.", "values": {"net_doping_per_cm3": [1e+18, 1e+19, 1e+20, 1e+21], "seebeck_coefficient_microvolt_per_K": {"300 K": [-93, -105, -94, -34], "600 K": [-75, -87, -135, -68], "900 K": [-55, -60, -101, -94]}, "seebeck_coefficient_with_scattering_by_density_of_states_microvolt_per_K": {"300 K": [-59, -56, 9, -9], "600 K": [-39, -39, -22, 6], "900 K": [-27, -27, -24, 3]}, "seebeck_coefficient_by_axis_microvolt_per_K": {"a": {"300 K": [-89, -102, -92, -31], "600 K": [-66, -79, -130, -63], "900 K": [-46, -51, -92, -88]}, "c": {"300 K": [-115, -119, -99, -44], "600 K": [-117, -127, -156, -85], "900 K": [-98, -104, -139, -114]}}, "conductivity_over_relaxation_time_1e18_per_ohm_m_s": {"300 K": [6.9, 8.2, 25, 97], "600 K": [14, 14, 22, 89], "900 K": [23, 24, 27, 80]}, "conductivity_over_relaxation_time_by_axis_1e18_per_ohm_m_s": {"a": {"300 K": [8.6, 10, 31, 120], "600 K": [17, 17, 27, 100], "900 K": [29, 29, 33, 94]}, "c": {"300 K": [3.4, 4.2, 14, 58], "600 K": [6.7, 7.0, 12, 56], "900 K": [12, 12, 15, 53]}}, "undoped_seebeck_coefficient_microvolt_per_K": {"300 K": -92, "600 K": -73, "900 K": -54}, "undoped_seebeck_coefficient_with_scattering_by_density_of_states_microvolt_per_K": {"300 K": -59, "600 K": -39, "900 K": -27}, "undoped_seebeck_coefficient_by_axis_microvolt_per_K": {"a": {"300 K": -87, "600 K": -65, "900 K": -45}, "c": {"300 K": -115, "600 K": -116, "900 K": -98}}, "undoped_conductivity_over_relaxation_time_1e18_per_ohm_m_s": {"300 K": 6.8, "600 K": 13, "900 K": 23}, "undoped_conductivity_over_relaxation_time_by_axis_1e18_per_ohm_m_s": {"a": {"300 K": 8.5, "600 K": 17, "900 K": 29}, "c": {"300 K": 3.4, "600 K": 6.7, "900 K": 12}}, "undoped_carriers_of_each_sign_per_cm3": {"300 K": 1.4e+19, "600 K": 4.3e+19, "900 K": 1.1e+20}, "fermi_level_above_the_conduction_band_bottom_eV": {"300 K": [0.05, 0.07, 0.15, 0.3], "600 K": [0.04, 0.05, 0.11, 0.29], "900 K": [0.03, 0.04, 0.07, 0.26]}, "conductivity_mass_in_electron_masses": {"300 K": [0.071, 0.074, 0.11, 0.29], "600 K": [0.13, 0.13, 0.16, 0.32], "900 K": [0.21, 0.21, 0.23, 0.36]}, "seebeck_mass_in_electron_masses": {"300 K": [0.4, 0.42, 0.73, 1.1], "600 K": [0.73, 0.75, 0.87, 1.2], "900 K": [0.99, 0.99, 1.0, 1.2]}, "highest_power_factor_over_relaxation_time_1e10_W_per_m_K2_s": {"300 K": 25, "600 K": 59, "900 K": 76}, "doping_at_that_power_factor_per_cm3": {"300 K": 3e+20, "600 K": 3e+20, "900 K": 6e+20}, "seebeck_coefficient_at_that_power_factor_microvolt_per_K": {"300 K": -74, "600 K": -113, "900 K": -112}, "with_a_coefficient_of_at_least_100_microvolt_per_K": {"highest_power_factor_over_relaxation_time_1e10_W_per_m_K2_s": {"300 K": 18}, "doping_at_that_power_factor_per_cm3": {"300 K": 6e+19}, "seebeck_coefficient_at_that_power_factor_microvolt_per_K": {"300 K": -100}}, "overlap_of_these_bands_eV": 0.08}, "structure": {"cell": {"a": 4.449, "c": 42.438}, "sites": [["Bi", "6c", 0, 0, 0.1472], ["Bi", "6c", 0, 0, 0.2863], ["Te", "3a", 0, 0, 0], ["Te", "6c", 0, 0, 0.4205]], "relaxed_in": "r²SCAN+rVV10", "starting_structure": "a measured one from the Crystallography Open Database"}, "ground_state": {"method": "r²SCAN+rVV10", "program": "dft", "energy_above_hull_meV_per_atom": 0, "magnetic_order": "none"}, "notes_on_the_results": {"notes": ["The undoped crystal's own electrons and holes change the coefficient by 10 μV/K or more up to 10¹⁹ per cm³ at 300 K, up to 10²⁰ at 600 K and up to 10²⁰ at 900 K, and the second set's often at heavier doping and lower temperature too. Those values hang on the overlap, and on giving electrons and holes the same relaxation time. r²SCAN can close a real gap.", "The bands have an overlap of 0.08 eV, against a gap or overlap of under 0.05 eV without spin–orbit coupling. A narrow gap or an overlap can change much with the method, and these results with it.", "Within 0.3 eV of their bottom, the conduction bands have minima at a point near k = (0, 0.27, 1.35) (6 valleys), at Γ (one valley, 0.07 eV higher), at a point near k = (0.1, 0, 0.92) (6 valleys, 0.19 eV higher) and at a point near k = (0.07, 0.07, 1.5) (6 valleys, 0.19 eV higher). Here k is in the reciprocal axes of the conventional cell. Valleys with a barrier of under 15 meV between them count as one.", "If the real crystal has a gap, even HSE06 may leave it too narrow or closed, since the structure was relaxed without one, which can move the bonds that set it.", "The undoped values hang on the overlap, and the coefficient above all on the assumption that electrons and holes have the same relaxation time.", "The highest power factor is sought among the dopings of 10¹⁷ to 10²¹ per cm³ that give the coefficient the carriers' own sign, and leave the Fermi level within 0.5 eV of the overlap. At 300 K its coefficient is under 100 μV/K in size, so the carriers' own conduction of heat would leave a poor thermoelectric.", "The remaining notes are on the crystal's structure and ground state.", "The ground state's bands, in r²SCAN+rVV10, touch or overlap only slightly, and that functional can close a real gap."]}, "run_times": {"this_property": ["r²SCAN single point, 2 runs (7 atoms): 4 s (49 k-points) and 7 s (169 k-points) on 4 vCPUs (AMD EPYC).", "r²SCAN single point with band energies, 5 runs (7 atoms, 98 k-points): from 11 s (bands at 35 k-points) to 16 s (bands at 60 k-points) on 4 vCPUs (AMD EPYC), summing to 68 s.", "r²SCAN single point with band energies (7 atoms, 98 k-points, bands at 341 k-points): 17 s on 16 vCPUs (AMD EPYC).", "r²SCAN+SOC single point with band energies, 4 runs (7 atoms, 100 k-points): from 32 s (bands at 21 k-points) to 3.6 min (bands at 219 k-points) on 16 vCPUs, summing to 8.5 min.", "BoltzTraP2, band interpolation and Boltzmann transport (7 atoms, 8 bands, 585 irreducible k-points): 13 s on 4 vCPUs (AMD EPYC).", "BoltzTraP2, band interpolation and search for valleys (7 atoms, 8 bands, 585 irreducible k-points): 11 s on 4 vCPUs (AMD EPYC).", "Together these used 2.5 vCPU-hours."]}}